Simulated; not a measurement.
{"formula": "Ba4Ru3O10", "space_group": "I4/mmm", "property": "orbital make-up of the electronic states", "method": {"name": "r²SCAN, with Löwdin's projections of the states", "program": "our DFT code", "known_error": "In our tests on 61 crystals, our DFT code and VASP agreed within 0.05 eV on a centre and 1 point on a share nine times in ten, but another choice of orbitals often changes a share by 10 to 60% of itself, and typically moves a centre by 0.1 eV, or by 0.3 for an early metal's d and 0.7 for a metal's p."}, "notes": ["Our DFT code projects the states on free atoms' orbitals, made orthogonal by Löwdin's method, and our own script averages over energy, so counts and shares are approximate.", "A shell's centre is the mean energy of the middle 80% of its filled states, over all its element's atoms, and its marks are the means around their 10% and 90% points. Its count includes its share of the bonds, so a formally empty shell has one too.", "What a shell has below the lowest energy that is counted, as in the 2s bands of N, O and F, is left out, so its count can be short.", "Energies are from the Fermi level, and states are counted down to −12 eV, or −17 for Ba 5p. A shell may have gaps between its marks, so its centre is a mean and needn't be a level. Weight in a distant band can pull a mark far out, and the centre too.", "Densities of states are of both spins, and are converged to about 5%, except beside narrow peaks and in dips. Those at the Fermi level are averaged over about 0.1 eV, so beside a steep edge they take in its tail.", "The rest of the states lies in shells that aren't named, such as most elements' outer s, or in no orbital, as between the atoms. Most metals' empty p shells aren't projected on, so their neighbours' counts and shares take in part of that weight.", "The empty d shell of Ba is projected on for the shares, and not for the counts.", "The d shell of Ba is wide enough to take in part of the neighbours' states, so its weight at the Fermi level can be too high.", "These states are calculated without spin–orbit coupling, which would split Ba 5p.", "The remaining notes are on the crystal's structure and ground state.", "Without a U, r²SCAN can turn an insulating oxide or halide with moments into a metal.", "r²SCAN can give a metal moments that are too large, or that the real one lacks, and can choose the wrong order."], "caution": "The crystal's structure or ground state is in some doubt; see the notes after the results.", "values": {"filled_shells": {"Ba 5p": {"electrons_per_atom": 5.9, "centre_eV": -12.15, "lower_mark_eV": -12.6, "upper_mark_eV": -10.4}, "Ru 4d": {"electrons_per_atom": 5.9, "centre_eV": -3.96, "lower_mark_eV": -7.0, "upper_mark_eV": -0.6}, "O 2p": {"electrons_per_atom": 5.0, "centre_eV": -3.97, "lower_mark_eV": -6.6, "upper_mark_eV": -1.8}}, "states_at_the_fermi_level_per_eV_per_atom": 0.19, "mean_states_per_eV_per_atom_in_ranges_from_the_fermi_level": {"−1.5 to 0 eV": 0.38, "−0.3 to 0 eV": 0.24, "0 to 0.3 eV": 0.22, "0 to 1.5 eV": 0.33}, "shares_at_the_fermi_level_percent": {"Ru 4d": 66, "O 2p": 28, "Ba 5d": 3, "the rest": 3}, "states_at_the_fermi_level_per_eV_per_atom_of_its_element": {"Ba 5d": 0.026, "Ru 4d": 0.73, "O 2p": 0.091}}, "structure": {"cell": {"a": 4.015, "c": 29.402}, "sites": [["Ba", "4e", 0, 0, 0.2981], ["Ba", "4e", 0, 0, 0.4319], ["Ru", "2a", 0, 0, 0], ["Ru", "4e", 0, 0, 0.1378], ["O", "4c", 0, 0.5, 0], ["O", "4e", 0, 0, 0.0676], ["O", "4e", 0, 0, 0.2059], ["O", "8g", 0, 0.5, 0.1375]], "relaxed_in": "r²SCAN", "starting_structure": "a calculated one from the Alexandria database"}, "ground_state": {"method": "r²SCAN", "program": "our DFT code", "energy_above_hull_meV_per_atom": 22, "magnetic_order": "ferromagnetic", "kind_of_order_is_decided_in_this_method": false}, "notes_on_the_results": {"notes": ["Within 1.5 eV of the Fermi level the density of states, per eV and atom and averaged over about 0.1 eV, is highest (0.72) at −1.00 eV. It stays above half of that from −1.18 to −0.63 eV. Within 1.5 eV of the Fermi level it is lowest (0.16) at +1.45 eV.", "The remaining notes are on the crystal's structure and ground state.", "The crystal lies 22 meV per atom above another structure of this formula, one from the Materials Project in space group Cmce.", "The magnetic order is undecided, since the lowest states are too close to rank with confidence.", "The ground state leaves out spin–orbit coupling, which is strong on Ru, and can change or remove the moments, and with them the order and any gap."]}, "run_times": {"this_property": ["Our DFT code, r²SCAN single point with density of states, 2 runs (17 atoms, 9×9×9 k-mesh, 17×17×17 k-mesh for the density of states, spin-polarised): 2.1 to 2.5 min each on 16 vCPUs (AMD EPYC).", "Of these, the runs added for the analysis of the shells (methods run: r²SCAN) used 41 vCPU-minutes.", "Of these, the runs added for the analysis of the Fermi level (methods run: r²SCAN) used 34 vCPU-minutes.", "A calculation may also rest on runs that weren't added for it."]}}